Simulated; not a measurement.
{"material": "Hf₂Pd on N-terminated diamond(001)", "family": "contacts to diamond", "design": {"semiconductor": "diamond", "face": "(001)", "contact": "Hf2Pd", "termination": "N"}, "name": "Hf₂Pd on N-terminated diamond(001)", "semiconductor": "diamond", "semiconductor_face": "(001)", "contact": "Hf2Pd", "contact_structure": "relaxed from COD 1522586", "contact_space_group": "I4/mmm", "spin": "none, so any magnetic order is left out", "terminating_element": "N", "segregated_element": null, "method": "Periodic cells of alternating semiconductor and contact, each with two interfaces and its own orientation of the contact, which takes the strain. The learned potential PET-MAD chose each cell's endings and arrangement. Our DFT code then relaxed all but the semiconductor's middle in r²SCAN (PAW, 480 eV). A barrier joins r²SCAN's Fermi level to the bulk's HSE06 band edges through the electrostatic potential in that middle, with spin–orbit coupling in the valence edge. It and the interface energy are means of the cell's two interfaces. The interface energy is against the bulk semiconductor and the strained contact, whose strain energy is the learned potential's, at the chemical potentials given, which are in the middle of any range that is left free, and against the pure element for any added atoms. That with no reservoir has each cell at the potentials that favour it least, of those that the two crystals allow. A relaxation has settled once its forces are under 0.12 eV/Å and the next step promises under 0.03 eV, or once they are under 0.35 eV/Å and two steps have gained under 0.03 eV.", "check_against_measurements": {"summary": "This method failed its comparison with measurements on such contacts. Against published hole barriers of 38 contacts on bare or terminated diamond, it was 0.62 eV off (root mean square), and 0.31 eV too high on average. The difference between two contacts or terminations was 0.66 eV off, which ties with the 0.67 eV of predicting none. Compounds and interface energies are unchecked. That comparison came before terminated faces were made to keep their order, and a rerun of most of those cases was no better. The calculated gap is 5.30 eV, against a measured 5.47 (as quoted by Baumann and Nemanich, Journal of Applied Physics 83, 2072, 1998). So these values are this method's, and aren't known to be a real contact's.", "properties": {}}, "notes": ["every interface is clean and at 0 K; the search lets the outer 3 to 4 Å of each crystal mix, which for a reactive metal can take up most or all of the contact, as that may be only 11 Å thick", "the search is short and can miss the lowest arrangement, and the barriers have no image lowering or band bending", "the k-mesh is shifted to leave out the zone's centre, so states at a band's very edge aren't sampled; a negative barrier means that the Fermi level lies in the band, and its size is rough", "VASP supplied the band edges' small steps from the k-mesh to the true extrema, and the spin–orbit shift", "each face has one terminating atom for each of its outer atoms, and the search favoured arrangements that keep that layer on it under the contact"], "electron_barrier_eV": 3.72, "hole_barrier_eV": 1.57, "hse06_band_gap_eV": 5.3, "interface_energy_J_per_m2": 0.59, "interface_energy_with_no_reservoir_J_per_m2": 0.59, "values_are": "means over the cells", "cells_without_a_result": 0, "barrier_standard_error_eV": 0.27, "barrier_standard_error_is": "from these cells' scatter", "chemical_potentials_against_the_elements_eV": {"C": 0.0, "Hf": -0.39, "Pd": -0.78}, "cells": [{"contact_face": "(001)", "contact_strains_percent": [3.3, 3.3], "area_angstrom2": 57.1, "formula": "C171Hf30N18Pd15", "electron_barrier_eV": 3.45, "hole_barrier_eV": 1.84, "interface_energy_J_per_m2": 0.52, "k_mesh": [4, 4, 1], "largest_force_eV_per_angstrom": 0.307, "relaxation_settled": true, "thickest_mixed_layer_angstrom": 0.0, "contact_atoms": 45, "contact_atoms_over_3.6_angstrom_from_the_semiconductors": 35, "structure_from_the_learned_potential": {"lattice_angstrom": [[7.553, 0.0, 0.0], [0.0, 7.553, 0.0], [3.502, 0.635, 34.754]], "species": ["Hf", "Hf", "Hf", "Hf", "Hf", "Pd", "Pd", "Pd", "Pd", "Pd", "Hf", "Hf", "Hf", "Hf", "Hf", "N", "N", "N", "N", "N", "N", "N", "N", "N", "C", "C", "C", "C", "C", "C", "C", "C", "C", "C", "C", "C", "C", "C", "C", "C", "C", "C", "C", "C", "C", "C", "C", "C", "C", "C", "C", "C", "C", "C", "C", "C", "C", "C", "C", "C", "C", "C", "C", "C", "C", "C", "C", "C", "C", "C", "C", "C", "C", "C", "C", "C", "C", "C", "C", "C", "C", "C", "C", "C", "C", "C", "C", "C", "C", "C", "C", "C", "C", "C", "C", "C", "C", "C", "C", "C", "C", "C", "C", "C", "C", "C", "C", "C", "C", "C", "C", "C", "C", "C", "C", "C", "C", "C", "C", "C", "C", "C", "C", "C", "C", "C", "C", "C", "C", "C", "C", "C", "C", "C", "C", "C", "C", "C", "C", "C", "C", "C", "C", "C", "C", "C", "C", "C", "C", "C", "C", "C", "C", "C", "C", "C", "C", "C", "C", "C", "C", "C", "C", "C", "C", "C", "C", "C", "C", "C", "C", "C", "C", "C", "C", "C", "C", "C", "C", "C", "C", "C", "C", "C", "C", "C", "C", "C", "C", "C", "C", "C", "C", "C", "C", "N", "N", "N", "N", "N", "N", "N", "N", "N", "Hf", "Hf", "Hf", "Hf", "Hf", "Pd", "Pd", "Pd", "Pd", "Pd", "Hf", "Hf", "Hf", "Hf", "Hf", "Hf", "Hf", "Hf", "Hf", "Hf", "Pd", "Pd", "Pd", "Pd", "Pd", "Hf", "Hf", "Hf", "Hf", "Hf"], "cartesian_positions_angstrom": [[7.36, 2.864, -14.763], [4.332, 1.392, -14.713], [5.793, 5.969, -14.717], [2.825, 4.428, -14.709], [1.303, 7.405, -14.669], [5.187, 3.648, -13.356], [0.443, 5.148, -13.224], [2.008, 2.105, -13.2], [6.621, 0.617, -13.116], [3.575, 6.841, -13.074], [2.575, 4.742, -11.392], [7.462, 2.817, -11.401], [5.924, 5.524, -11.302], [4.092, 1.988, -11.297], [1.229, 7.546, -11.107], [3.81, 3.775, -10.219], [6.264, 3.787, -10.196], [1.256, 3.771, -10.098], [2.548, 1.28, -9.768], [7.507, 6.265, -9.769], [0.042, 1.375, -9.766], [2.464, 6.185, -9.769], [5.061, 1.272, -9.7], [5.009, 6.278, -9.691], [3.771, 6.285, -8.914], [1.28, 1.293, -8.908], [6.294, 1.272, -8.915], [1.226, 6.247, -8.908], [3.8, 1.243, -8.884], [6.263, 6.303, -8.875], [4.177, 3.774, -8.857], [5.881, 3.774, -8.852], [1.254, 3.775, -8.833], [1.257, -0.008, -8.015], [3.808, 5.031, -8.005], [3.817, 2.505, -8.006], [3.766, 7.545, -8.008], [1.247, 5.022, -8.0], [1.262, 2.522, -8.009], [6.295, 0.015, -8.012], [6.257, 2.521, -8.002], [6.247, 5.035, -8.001], [2.51, 7.553, -7.129], [-0.001, 0.001, -7.122], [7.538, 2.531, -7.12], [2.529, 5.028, -7.124], [2.538, 2.536, -7.133], [7.524, 5.022, -7.115], [5.033, 0.001, -7.105], [5.029, 5.072, -7.075], [5.032, 2.474, -7.077], [2.524, 1.262, -6.234], [2.527, 6.291, -6.231], [7.544, 6.294, -6.232], [7.548, 1.259, -6.234], [7.541, 3.78, -6.23], [5.031, 3.778, -6.22], [2.52, 3.781, -6.235], [5.032, 6.305, -6.208], [5.04, 1.243, -6.2], [1.254, 6.291, -5.345], [1.255, 1.266, -5.339], [1.251, 3.779, -5.347], [6.295, 6.297, -5.33], [3.773, 3.78, -5.335], [6.294, 3.777, -5.331], [6.302, 1.256, -5.331], [3.775, 1.259, -5.328], [3.779, 6.303, -5.324], [1.256, 2.52, -4.45], [1.258, 5.035, -4.455], [1.256, 7.554, -4.451], [6.297, 2.514, -4.44], [3.777, 5.04, -4.446], [6.294, 5.038, -4.436], [3.777, 2.521, -4.438], [6.298, 0.005, -4.438], [3.778, 0.003, -4.437], [0.0, 0.0, -3.561], [0.0, 2.518, -3.561], [0.0, 5.036, -3.561], [2.518, 0.0, -3.561], [2.518, 2.518, -3.561], [2.518, 5.036, -3.561], [5.036, 0.0, -3.561], [5.036, 2.518, -3.561], [5.036, 5.036, -3.561], [0.0, 1.259, -2.67], [0.0, 3.777, -2.67], [0.0, 6.294, -2.67], [2.518, 1.259, -2.67], [2.518, 3.777, -2.67], [2.518, 6.294, -2.67], [5.036, 1.259, -2.67], [5.036, 3.777, -2.67], [5.036, 6.294, -2.67], [1.259, 6.294, -1.78], [1.259, 1.259, -1.78], [1.259, 3.777, -1.78], [3.777, 6.294, -1.78], [3.777, 1.259, -1.78], [3.777, 3.777, -1.78], [6.294, 6.294, -1.78], [6.294, 1.259, -1.78], [6.294, 3.777, -1.78], [1.259, 7.553, -0.89], [1.259, 2.518, -0.89], [1.259, 5.036, -0.89], [3.777, 7.553, -0.89], [3.777, 2.518, -0.89], [3.777, 5.036, -0.89], [6.294, 7.553, -0.89], [6.294, 2.518, -0.89], [6.294, 5.036, -0.89], [2.518, 5.036, 0.0], [2.518, 0.0, 0.0], [2.518, 2.518, 0.0], [5.036, 5.036, 0.0], [5.036, 0.0, 0.0], [5.036, 2.518, 0.0], [7.553, 5.036, 0.0], [7.553, 0.0, 0.0], [7.553, 2.518, 0.0], [2.518, 6.294, 0.89], [2.518, 1.259, 0.89], [2.518, 3.777, 0.89], [5.036, 6.294, 0.89], [5.036, 1.259, 0.89], [5.036, 3.777, 0.89], [7.553, 6.294, 0.89], [7.553, 1.259, 0.89], [7.553, 3.777, 0.89], [3.777, 3.777, 1.78], [3.777, 6.294, 1.78], [3.777, 1.259, 1.78], [6.294, 3.777, 1.78], [6.294, 6.294, 1.78], [6.294, 1.259, 1.78], [1.259, 3.777, 1.78], [1.259, 6.294, 1.78], [1.259, 1.259, 1.78], [3.777, 5.036, 2.67], [3.777, 7.553, 2.67], [3.777, 2.518, 2.67], [6.294, 5.036, 2.67], [6.294, 7.553, 2.67], [6.294, 2.518, 2.67], [1.259, 5.036, 2.67], [1.259, 7.553, 2.67], [1.259, 2.518, 2.67], [5.036, 2.518, 3.561], [5.036, 5.036, 3.561], [5.036, 0.0, 3.561], [7.553, 2.518, 3.561], [7.553, 5.036, 3.561], [7.553, 0.0, 3.561], [2.518, 2.518, 3.561], [2.518, 5.036, 3.561], [2.518, 0.0, 3.561], [2.514, 1.264, 4.445], [7.546, 1.271, 4.444], [5.042, 1.263, 4.436], [2.516, 6.297, 4.453], [2.519, 3.767, 4.461], [7.556, 3.774, 4.46], [5.029, 3.778, 4.456], [-0.003, 6.283, 4.456], [5.031, 6.289, 4.453], [1.225, 1.26, 5.305], [3.804, 1.267, 5.305], [6.294, 1.267, 5.342], [6.294, 6.286, 5.348], [3.755, 6.309, 5.351], [3.766, 3.766, 5.35], [6.29, 3.788, 5.353], [1.273, 3.754, 5.349], [1.271, 6.298, 5.356], [3.776, 0.041, 6.223], [1.25, 2.476, 6.224], [1.255, 0.034, 6.23], [3.76, 5.041, 6.235], [3.775, 2.486, 6.236], [6.303, 7.547, 6.234], [6.276, 2.531, 6.239], [6.291, 5.045, 6.242], [1.265, 5.024, 6.232], [2.511, 5.024, 7.064], [2.516, 2.111, 7.088], [2.519, 0.396, 7.084], [5.045, 0.026, 7.107], [7.536, 2.49, 7.105], [4.988, 5.063, 7.131], [0.037, 5.01, 7.13], [0.003, -0.006, 7.138], [5.025, 2.523, 7.14], [0.015, 1.225, 7.918], [5.001, 1.292, 7.919], [4.924, 3.824, 7.999], [0.032, 3.744, 7.998], [4.999, 6.331, 7.999], [0.111, 6.247, 7.996], [2.522, 5.037, 8.326], [2.509, 2.484, 8.442], [2.526, 0.026, 8.438], [6.283, 5.043, 9.336], [4.28, 0.342, 9.528], [0.732, 2.193, 9.519], [3.475, 3.701, 9.628], [1.551, 6.368, 9.623], [5.663, 2.78, 11.311], [6.965, 7.322, 11.32], [1.049, 4.235, 11.452], [4.053, 5.829, 11.445], [2.53, 1.289, 11.587], [6.322, 5.042, 12.875], [4.823, 0.536, 12.936], [0.245, 1.996, 12.941], [1.754, 6.556, 12.944], [3.334, 3.531, 12.954], [7.059, 7.301, 14.887], [4.053, 5.803, 14.86], [1.026, 4.29, 14.861], [5.57, 2.788, 14.895], [2.536, 1.271, 14.878], [0.274, 2.044, 16.488], [4.793, 0.498, 16.477], [1.786, 6.549, 16.491], [6.311, 5.047, 16.505], [3.298, 3.548, 16.5], [7.061, 7.324, 18.088], [4.052, 5.802, 18.107], [1.024, 4.298, 18.091], [5.567, 2.767, 18.11], [2.542, 1.254, 18.078]]}, "structure_relaxed_in_r2scan": {"lattice_angstrom": [[7.553, 0.0, 0.0], [0.0, 7.553, 0.0], [3.496, 0.623, 34.815]], "species": ["Hf", "Hf", "Hf", "Hf", "Hf", "Pd", "Pd", "Pd", "Pd", "Pd", "Hf", "Hf", "Hf", "Hf", "Hf", "N", "N", "N", "N", "N", "N", "N", "N", "N", "C", "C", "C", "C", "C", "C", "C", "C", "C", "C", "C", "C", "C", "C", "C", "C", "C", "C", "C", "C", "C", "C", "C", "C", "C", "C", "C", "C", "C", "C", "C", "C", "C", "C", "C", "C", "C", "C", "C", "C", "C", "C", "C", "C", "C", "C", "C", "C", "C", "C", "C", "C", "C", "C", "C", "C", "C", "C", "C", "C", "C", "C", "C", "C", "C", "C", "C", "C", "C", "C", "C", "C", "C", "C", "C", "C", "C", "C", "C", "C", "C", "C", "C", "C", "C", "C", "C", "C", "C", "C", "C", "C", "C", "C", "C", "C", "C", "C", "C", "C", "C", "C", "C", "C", "C", "C", "C", "C", "C", "C", "C", "C", "C", "C", "C", "C", "C", "C", "C", "C", "C", "C", "C", "C", "C", "C", "C", "C", "C", "C", "C", "C", "C", "C", "C", "C", "C", "C", "C", "C", "C", "C", "C", "C", "C", "C", "C", "C", "C", "C", "C", "C", "C", "C", "C", "C", "C", "C", "C", "C", "C", "C", "C", "C", "C", "C", "C", "C", "C", "C", "C", "N", "N", "N", "N", "N", "N", "N", "N", "N", "Hf", "Hf", "Hf", "Hf", "Hf", "Pd", "Pd", "Pd", "Pd", "Pd", "Hf", "Hf", "Hf", "Hf", "Hf", "Hf", "Hf", "Hf", "Hf", "Hf", "Pd", "Pd", "Pd", "Pd", "Pd", "Hf", "Hf", "Hf", "Hf", "Hf"], "cartesian_positions_angstrom": [[7.365, 2.906, -14.773], [4.341, 1.376, -14.736], [5.813, 5.981, -14.749], [2.818, 4.417, -14.74], [1.309, 7.436, -14.7], [5.139, 3.658, -13.421], [0.453, 5.267, -13.22], [2.03, 2.071, -13.214], [6.616, 0.653, -13.177], [3.581, 6.745, -13.18], [2.553, 4.754, -11.441], [7.498, 2.803, -11.448], [5.812, 5.466, -11.373], [4.166, 2.033, -11.353], [1.225, 7.542, -11.095], [3.836, 3.815, -10.272], [6.259, 3.754, -10.253], [1.256, 3.778, -10.112], [2.563, 1.286, -9.78], [7.525, 6.276, -9.778], [0.049, 1.36, -9.791], [2.471, 6.2, -9.792], [5.043, 1.284, -9.716], [5.038, 6.277, -9.711], [3.791, 6.289, -8.934], [1.292, 1.312, -8.914], [6.287, 1.276, -8.933], [1.239, 6.255, -8.903], [3.798, 1.239, -8.891], [6.288, 6.32, -8.898], [4.197, 3.782, -8.888], [5.892, 3.78, -8.883], [1.267, 3.778, -8.85], [1.272, 0.009, -8.032], [3.82, 5.039, -8.032], [3.818, 2.521, -8.025], [3.776, 7.54, -8.022], [1.265, 5.026, -8.015], [1.266, 2.532, -8.014], [6.302, 0.019, -8.026], [6.266, 2.525, -8.028], [6.264, 5.042, -8.025], [2.525, 7.552, -7.131], [0.008, 0.006, -7.144], [7.544, 2.528, -7.14], [2.54, 5.026, -7.144], [2.541, 2.536, -7.138], [7.542, 5.019, -7.141], [5.041, -0.0, -7.125], [5.043, 5.068, -7.099], [5.043, 2.482, -7.099], [2.523, 1.264, -6.24], [2.526, 6.288, -6.241], [7.552, 6.294, -6.246], [7.551, 1.262, -6.242], [7.545, 3.777, -6.24], [5.044, 3.776, -6.23], [2.525, 3.782, -6.239], [5.041, 6.303, -6.217], [5.042, 1.247, -6.216], [1.26, 6.29, -5.353], [1.26, 1.26, -5.349], [1.257, 3.775, -5.349], [6.303, 6.301, -5.338], [3.785, 3.78, -5.348], [6.295, 3.776, -5.336], [6.303, 1.252, -5.335], [3.779, 1.255, -5.339], [3.778, 6.302, -5.338], [1.257, 2.516, -4.457], [1.262, 5.035, -4.46], [1.258, 7.55, -4.458], [6.297, 2.515, -4.449], [3.774, 5.036, -4.455], [6.295, 5.039, -4.451], [3.775, 2.522, -4.454], [6.297, 0.0, -4.446], [3.775, 0.001, -4.446], [0.0, 0.0, -3.561], [0.0, 2.518, -3.561], [0.0, 5.036, -3.561], [2.518, 0.0, -3.561], [2.518, 2.518, -3.561], [2.518, 5.036, -3.561], [5.036, 0.0, -3.561], [5.036, 2.518, -3.561], [5.036, 5.036, -3.561], [0.0, 1.259, -2.67], [0.0, 3.777, -2.67], [0.0, 6.294, -2.67], [2.518, 1.259, -2.67], [2.518, 3.777, -2.67], [2.518, 6.294, -2.67], [5.036, 1.259, -2.67], [5.036, 3.777, -2.67], [5.036, 6.294, -2.67], [1.259, 6.294, -1.78], [1.259, 1.259, -1.78], [1.259, 3.777, -1.78], [3.777, 6.294, -1.78], [3.777, 1.259, -1.78], [3.777, 3.777, -1.78], [6.294, 6.294, -1.78], [6.294, 1.259, -1.78], [6.294, 3.777, -1.78], [1.259, 7.553, -0.89], [1.259, 2.518, -0.89], [1.259, 5.036, -0.89], [3.777, 7.553, -0.89], [3.777, 2.518, -0.89], [3.777, 5.036, -0.89], [6.294, 7.553, -0.89], [6.294, 2.518, -0.89], [6.294, 5.036, -0.89], [2.518, 5.036, 0.0], [2.518, 0.0, 0.0], [2.518, 2.518, 0.0], [5.036, 5.036, 0.0], [5.036, 0.0, 0.0], [5.036, 2.518, 0.0], [7.553, 5.036, 0.0], [7.553, 0.0, 0.0], [7.553, 2.518, 0.0], [2.518, 6.294, 0.89], [2.518, 1.259, 0.89], [2.518, 3.777, 0.89], [5.036, 6.294, 0.89], [5.036, 1.259, 0.89], [5.036, 3.777, 0.89], [7.553, 6.294, 0.89], [7.553, 1.259, 0.89], [7.553, 3.777, 0.89], [3.777, 3.777, 1.78], [3.777, 6.294, 1.78], [3.777, 1.259, 1.78], [6.294, 3.777, 1.78], [6.294, 6.294, 1.78], [6.294, 1.259, 1.78], [1.259, 3.777, 1.78], [1.259, 6.294, 1.78], [1.259, 1.259, 1.78], [3.777, 5.036, 2.67], [3.777, 7.553, 2.67], [3.777, 2.518, 2.67], [6.294, 5.036, 2.67], [6.294, 7.553, 2.67], [6.294, 2.518, 2.67], [1.259, 5.036, 2.67], [1.259, 7.553, 2.67], [1.259, 2.518, 2.67], [5.036, 2.518, 3.561], [5.036, 5.036, 3.561], [5.036, 0.0, 3.561], [7.553, 2.518, 3.561], [7.553, 5.036, 3.561], [7.553, 0.0, 3.561], [2.518, 2.518, 3.561], [2.518, 5.036, 3.561], [2.518, 0.0, 3.561], [2.517, 1.26, 4.444], [7.546, 1.262, 4.442], [5.046, 1.258, 4.441], [2.514, 6.299, 4.452], [2.522, 3.771, 4.455], [7.558, 3.775, 4.462], [5.031, 3.774, 4.456], [0.006, 6.295, 4.453], [5.036, 6.296, 4.457], [1.23, 1.251, 5.316], [3.807, 1.259, 5.314], [6.296, 1.258, 5.347], [6.302, 6.298, 5.347], [3.758, 6.309, 5.346], [3.769, 3.76, 5.355], [6.289, 3.779, 5.348], [1.281, 3.762, 5.351], [1.269, 6.309, 5.354], [3.781, 0.033, 6.236], [1.258, 2.48, 6.234], [1.262, 0.031, 6.252], [3.769, 5.036, 6.228], [3.776, 2.481, 6.25], [6.313, 7.547, 6.243], [6.283, 2.525, 6.238], [6.3, 5.039, 6.242], [1.27, 5.036, 6.228], [2.519, 5.031, 7.064], [2.515, 2.105, 7.101], [2.523, 0.408, 7.098], [5.059, 0.011, 7.108], [7.534, 2.503, 7.107], [4.993, 5.059, 7.123], [0.048, 5.001, 7.125], [0.011, 0.01, 7.154], [5.03, 2.506, 7.148], [0.018, 1.257, 7.929], [5.016, 1.259, 7.925], [4.943, 3.822, 8.005], [0.021, 3.734, 7.997], [5.018, 6.33, 7.992], [0.098, 6.241, 8.003], [2.519, 5.033, 8.322], [2.551, 2.466, 8.478], [2.489, 0.049, 8.476], [6.295, 5.031, 9.311], [4.237, 0.431, 9.573], [0.8, 2.086, 9.576], [3.495, 3.729, 9.659], [1.543, 6.338, 9.655], [5.58, 2.789, 11.391], [7.05, 7.307, 11.396], [0.95, 4.241, 11.434], [4.132, 5.826, 11.43], [2.534, 1.281, 11.634], [6.318, 5.045, 12.908], [4.84, 0.531, 12.954], [0.235, 2.001, 12.959], [1.787, 6.55, 12.967], [3.3, 3.54, 12.971], [7.067, 7.302, 14.888], [4.057, 5.799, 14.877], [1.025, 4.291, 14.876], [5.566, 2.787, 14.89], [2.541, 1.27, 14.887], [0.277, 2.036, 16.512], [4.799, 0.504, 16.508], [1.791, 6.543, 16.506], [6.312, 5.041, 16.533], [3.297, 3.546, 16.517], [7.062, 7.317, 18.141], [4.051, 5.81, 18.151], [1.024, 4.292, 18.141], [5.562, 2.773, 18.15], [2.542, 1.264, 18.137]]}}, {"contact_face": "(001)", "contact_strains_percent": [-2.6, -2.6], "area_angstrom2": 50.7, "formula": "C168Hf30N16Pd15", "electron_barrier_eV": 3.99, "hole_barrier_eV": 1.31, "interface_energy_J_per_m2": 0.67, "k_mesh": [4, 4, 1], "largest_force_eV_per_angstrom": 0.156, "relaxation_settled": true, "thickest_mixed_layer_angstrom": 0.0, "contact_atoms": 45, "contact_atoms_over_3.6_angstrom_from_the_semiconductors": 35, "structure_from_the_learned_potential": {"lattice_angstrom": [[5.035, 5.035, 0.0], [-5.035, 5.035, 0.0], [0.854, 0.415, 37.642]], "species": ["Pd", "Pd", "Pd", "Pd", "Pd", "Hf", "Hf", "Hf", "Hf", "Hf", "N", "N", "N", "N", "N", "N", "N", "N", "C", "C", "C", "C", "C", "C", "C", "C", "C", "C", "C", "C", "C", "C", "C", "C", "C", "C", "C", "C", "C", "C", "C", "C", "C", "C", "C", "C", "C", "C", "C", "C", "C", "C", "C", "C", "C", "C", "C", "C", "C", "C", "C", "C", "C", "C", "C", "C", "C", "C", "C", "C", "C", "C", "C", "C", "C", "C", "C", "C", "C", "C", "C", "C", "C", "C", "C", "C", "C", "C", "C", "C", "C", "C", "C", "C", "C", "C", "C", "C", "C", "C", "C", "C", "C", "C", "C", "C", "C", "C", "C", "C", "C", "C", "C", "C", "C", "C", "C", "C", "C", "C", "C", "C", "C", "C", "C", "C", "C", "C", "C", "C", "C", "C", "C", "C", "C", "C", "C", "C", "C", "C", "C", "C", "C", "C", "C", "C", "C", "C", "C", "C", "C", "C", "C", "C", "C", "C", "C", "C", "C", "C", "C", "C", "C", "C", "C", "C", "C", "C", "C", "C", "C", "C", "C", "C", "C", "C", "C", "C", "C", "C", "C", "C", "C", "C", "C", "C", "N", "N", "N", "N", "N", "N", "N", "N", "Hf", "Hf", "Hf", "Hf", "Hf", "Pd", "Pd", "Pd", "Pd", "Pd", "Hf", "Hf", "Hf", "Hf", "Hf", "Hf", "Hf", "Hf", "Hf", "Hf", "Pd", "Pd", "Pd", "Pd", "Pd", "Hf", "Hf", "Hf", "Hf", "Hf", "Hf", "Hf", "Hf", "Hf", "Hf"], "cartesian_positions_angstrom": [[2.809, 3.338, -12.41], [-0.003, 4.274, -12.398], [-1.086, 1.35, -12.393], [1.064, 7.267, -12.348], [-3.237, 5.518, -12.282], [-0.983, 6.33, -10.689], [-2.192, 3.549, -10.614], [-0.165, 9.189, -10.581], [0.754, 2.369, -10.401], [2.096, 5.367, -10.462], [-1.171, 7.648, -9.323], [3.719, 5.052, -9.267], [-1.345, 4.992, -9.232], [-1.167, 2.512, -9.238], [-3.748, 3.783, -8.925], [1.243, 3.789, -8.866], [1.208, 6.282, -8.846], [-3.774, 6.278, -8.794], [1.256, 7.555, -8.051], [-3.765, 5.025, -8.026], [1.228, 5.021, -8.005], [1.277, 2.514, -7.982], [-1.249, 7.99, -7.98], [-1.286, 4.986, -7.958], [-1.222, 2.529, -7.96], [3.754, 4.649, -7.933], [2.526, 7.545, -7.153], [-0.02, 5.034, -7.135], [-2.529, 5.025, -7.123], [0.014, 7.613, -7.136], [2.529, 2.559, -7.125], [0.005, 10.024, -7.118], [2.5, 4.98, -7.1], [0.011, 2.513, -7.105], [-2.502, 6.306, -6.241], [-0.012, 6.316, -6.258], [2.524, 6.272, -6.257], [0.002, 1.231, -6.234], [-2.514, 3.767, -6.224], [-0.005, 3.78, -6.215], [2.483, 3.765, -6.187], [0.036, 8.81, -6.192], [-1.254, 6.291, -5.344], [3.774, 6.279, -5.351], [1.26, 6.296, -5.359], [-3.772, 6.302, -5.34], [-1.256, 3.772, -5.337], [3.775, 3.776, -5.324], [1.246, 3.775, -5.317], [-3.761, 3.771, -5.32], [-1.256, 5.027, -4.447], [-1.26, 2.508, -4.458], [-1.258, 7.551, -4.452], [3.776, 5.03, -4.447], [1.254, 5.04, -4.447], [1.254, 2.521, -4.439], [1.261, 7.545, -4.444], [-3.77, 5.038, -4.447], [0.0, 0.0, -3.561], [0.0, 2.518, -3.561], [-2.518, 2.518, -3.561], [-2.518, 5.036, -3.561], [2.518, 2.518, -3.561], [2.518, 5.036, -3.561], [0.0, 5.036, -3.561], [0.0, 7.553, -3.561], [0.0, 1.259, -2.67], [0.0, 3.777, -2.67], [-2.518, 3.777, -2.67], [-2.518, 6.294, -2.67], [2.518, 3.777, -2.67], [2.518, 6.294, -2.67], [0.0, 6.294, -2.67], [0.0, 8.812, -2.67], [-3.777, 3.777, -1.78], [1.259, 1.259, -1.78], [-1.259, 1.259, -1.78], [-1.259, 3.777, -1.78], [-1.259, 6.294, -1.78], [3.777, 3.777, -1.78], [1.259, 3.777, -1.78], [1.259, 6.294, -1.78], [-3.777, 5.036, -0.89], [1.259, 2.518, -0.89], [-1.259, 2.518, -0.89], [-1.259, 5.036, -0.89], [-1.259, 7.553, -0.89], [3.777, 5.036, -0.89], [1.259, 5.036, -0.89], [1.259, 7.553, -0.89], [-2.518, 2.518, 0.0], [-2.518, 5.036, 0.0], [0.0, 0.0, 0.0], [0.0, 2.518, 0.0], [0.0, 5.036, 0.0], [0.0, 7.553, 0.0], [2.518, 2.518, 0.0], [2.518, 5.036, 0.0], [-2.518, 3.777, 0.89], [-2.518, 6.294, 0.89], [0.0, 1.259, 0.89], [0.0, 3.777, 0.89], [0.0, 6.294, 0.89], [0.0, 8.812, 0.89], [2.518, 3.777, 0.89], [2.518, 6.294, 0.89], [-1.259, 1.259, 1.78], [-1.259, 3.777, 1.78], [-3.777, 3.777, 1.78], [1.259, 1.259, 1.78], [1.259, 3.777, 1.78], [1.259, 6.294, 1.78], [-1.259, 6.294, 1.78], [3.777, 3.777, 1.78], [-1.259, 2.518, 2.67], [-1.259, 5.036, 2.67], [-3.777, 5.036, 2.67], [1.259, 2.518, 2.67], [1.259, 5.036, 2.67], [1.259, 7.553, 2.67], [-1.259, 7.553, 2.67], [3.777, 5.036, 2.67], [0.0, 0.0, 3.561], [0.0, 2.518, 3.561], [-2.518, 2.518, 3.561], [-2.518, 5.036, 3.561], [2.518, 2.518, 3.561], [2.518, 5.036, 3.561], [0.0, 5.036, 3.561], [0.0, 7.553, 3.561], [0.001, 1.256, 4.448], [0.002, 6.296, 4.451], [-0.001, 3.777, 4.449], [-2.52, 3.777, 4.45], [2.512, 3.771, 4.452], [2.523, 6.294, 4.448], [-2.52, 6.298, 4.45], [0.001, 8.814, 4.45], [1.265, 6.294, 5.336], [3.779, 6.284, 5.341], [3.775, 3.775, 5.334], [-1.261, 6.304, 5.333], [1.252, 3.773, 5.342], [-1.26, 3.777, 5.335], [1.257, 1.255, 5.345], [1.258, 8.816, 5.342], [-1.267, 2.504, 6.218], [-1.255, 5.053, 6.214], [1.253, 2.511, 6.239], [-3.767, 5.039, 6.245], [1.257, 7.555, 6.227], [3.777, 5.017, 6.236], [1.256, 5.033, 6.225], [-1.258, 7.564, 6.234], [-2.517, 2.509, 7.098], [-0.003, 5.044, 7.099], [-0.019, 2.495, 7.115], [-2.496, 5.061, 7.117], [2.518, 5.02, 7.128], [-0.003, 7.564, 7.133], [2.516, 2.53, 7.131], [-5.033, 5.019, 7.137], [-2.489, 3.784, 7.959], [-0.018, 3.771, 7.958], [2.505, 6.28, 7.995], [0.008, 6.307, 8.004], [-2.511, 6.341, 8.036], [-0.007, 1.214, 8.036], [2.502, 3.765, 8.052], [0.01, 8.818, 8.058], [-1.252, 3.778, 8.844], [-3.693, 3.785, 8.86], [1.18, 3.777, 8.866], [1.26, 6.294, 8.881], [3.732, 6.265, 8.906], [-1.223, 6.33, 8.91], [-3.775, 6.294, 8.946], [3.77, 3.775, 8.996], [-1.247, 5.066, 9.747], [-1.274, 2.492, 9.75], [1.107, 2.548, 9.763], [1.402, 7.562, 9.758], [-3.621, 5.007, 9.765], [1.115, 5.033, 9.764], [-1.023, 7.585, 9.903], [3.544, 5.006, 9.897], [-2.442, 5.004, 10.553], [-0.077, 2.552, 10.552], [2.216, 4.863, 10.597], [0.308, 7.724, 10.602], [2.615, 7.464, 10.627], [-0.102, 5.132, 10.628], [4.24, 5.17, 11.095], [-1.718, 7.414, 11.101], [1.627, 2.901, 11.86], [-4.143, 4.65, 11.861], [-1.258, 3.774, 12.014], [-0.295, 6.688, 12.348], [2.824, 5.893, 12.351], [0.825, 4.653, 13.952], [1.698, 7.91, 13.956], [-0.129, 1.753, 13.964], [-2.334, 5.736, 13.983], [-1.238, 8.808, 14.1], [-0.238, 6.747, 15.768], [-1.245, 3.747, 15.723], [2.784, 5.797, 15.761], [1.794, 2.738, 15.725], [-4.283, 4.766, 15.755], [-1.259, 8.79, 17.848], [-2.253, 5.765, 17.847], [1.778, 7.776, 17.842], [0.773, 4.751, 17.838], [-0.238, 1.75, 17.85], [2.778, 5.772, 19.652], [1.778, 2.756, 19.662], [-4.275, 4.748, 19.575], [-0.237, 6.773, 19.6], [-1.25, 3.757, 19.624], [-1.228, 8.774, 21.396], [-2.261, 5.753, 21.392], [1.768, 7.786, 21.414], [0.757, 4.772, 21.396], [-0.243, 1.727, 21.39], [2.797, 5.762, 23.469], [1.756, 2.732, 23.442], [-4.272, 4.736, 23.525], [-0.249, 6.765, 23.512], [-1.244, 3.781, 23.49]]}, "structure_relaxed_in_r2scan": {"lattice_angstrom": [[5.035, 5.035, 0.0], [-5.035, 5.035, 0.0], [0.751, 0.357, 37.591]], "species": ["Pd", "Pd", "Pd", "Pd", "Pd", "Hf", "Hf", "Hf", "Hf", "Hf", "N", "N", "N", "N", "N", "N", "N", "N", "C", "C", "C", "C", "C", "C", "C", "C", "C", "C", "C", "C", "C", "C", "C", "C", "C", "C", "C", "C", "C", "C", "C", "C", "C", "C", "C", "C", "C", "C", "C", "C", "C", "C", "C", "C", "C", "C", "C", "C", "C", "C", "C", "C", "C", "C", "C", "C", "C", "C", "C", "C", "C", "C", "C", "C", "C", "C", "C", "C", "C", "C", "C", "C", "C", "C", "C", "C", "C", "C", "C", "C", "C", "C", "C", "C", "C", "C", "C", "C", "C", "C", "C", "C", "C", "C", "C", "C", "C", "C", "C", "C", "C", "C", "C", "C", "C", "C", "C", "C", "C", "C", "C", "C", "C", "C", "C", "C", "C", "C", "C", "C", "C", "C", "C", "C", "C", "C", "C", "C", "C", "C", "C", "C", "C", "C", "C", "C", "C", "C", "C", "C", "C", "C", "C", "C", "C", "C", "C", "C", "C", "C", "C", "C", "C", "C", "C", "C", "C", "C", "C", "C", "C", "C", "C", "C", "C", "C", "C", "C", "C", "C", "C", "C", "C", "C", "C", "C", "N", "N", "N", "N", "N", "N", "N", "N", "Hf", "Hf", "Hf", "Hf", "Hf", "Pd", "Pd", "Pd", "Pd", "Pd", "Hf", "Hf", "Hf", "Hf", "Hf", "Hf", "Hf", "Hf", "Hf", "Hf", "Pd", "Pd", "Pd", "Pd", "Pd", "Hf", "Hf", "Hf", "Hf", "Hf", "Hf", "Hf", "Hf", "Hf", "Hf"], "cartesian_positions_angstrom": [[2.944, 3.45, -12.443], [0.109, 4.336, -12.484], [-0.962, 1.399, -12.49], [1.081, 7.409, -12.479], [-3.14, 5.58, -12.393], [-0.789, 6.308, -10.597], [-2.158, 3.682, -10.661], [-0.102, 9.203, -10.576], [0.74, 2.457, -10.358], [2.343, 5.706, -10.448], [-1.142, 7.702, -9.355], [3.778, 5.072, -9.26], [-1.308, 4.981, -9.302], [-1.233, 2.507, -9.373], [-3.752, 3.804, -8.933], [1.263, 3.794, -8.868], [1.197, 6.285, -8.848], [-3.765, 6.303, -8.81], [1.251, 7.575, -8.051], [-3.76, 5.039, -8.029], [1.231, 5.01, -8.005], [1.278, 2.536, -7.971], [-1.245, 8.019, -7.989], [-1.258, 4.601, -7.966], [-1.24, 2.895, -7.978], [3.761, 4.652, -7.925], [2.52, 7.584, -7.152], [-0.011, 4.996, -7.125], [-2.514, 4.99, -7.129], [0.007, 7.622, -7.142], [2.539, 2.564, -7.136], [0.003, 10.041, -7.123], [2.507, 5.005, -7.108], [0.004, 2.557, -7.112], [-2.482, 6.298, -6.278], [-0.024, 6.306, -6.281], [2.533, 6.299, -6.27], [-0.017, 1.26, -6.263], [-2.549, 3.773, -6.198], [0.022, 3.78, -6.185], [2.49, 3.778, -6.187], [0.037, 8.824, -6.193], [-1.254, 6.3, -5.36], [3.775, 6.297, -5.355], [1.256, 6.302, -5.372], [-3.77, 6.296, -5.369], [-1.26, 3.777, -5.327], [3.78, 3.779, -5.329], [1.258, 3.775, -5.304], [-3.775, 3.777, -5.309], [-1.26, 5.041, -4.453], [-1.26, 2.518, -4.451], [-1.259, 7.556, -4.452], [3.777, 5.038, -4.453], [1.257, 5.046, -4.45], [1.26, 2.511, -4.447], [1.257, 7.551, -4.448], [-3.774, 5.043, -4.449], [0.0, 0.0, -3.561], [0.0, 2.518, -3.561], [-2.518, 2.518, -3.561], [-2.518, 5.036, -3.561], [2.518, 2.518, -3.561], [2.518, 5.036, -3.561], [0.0, 5.036, -3.561], [0.0, 7.553, -3.561], [0.0, 1.259, -2.67], [0.0, 3.777, -2.67], [-2.518, 3.777, -2.67], [-2.518, 6.294, -2.67], [2.518, 3.777, -2.67], [2.518, 6.294, -2.67], [0.0, 6.294, -2.67], [0.0, 8.812, -2.67], [-3.777, 3.777, -1.78], [1.259, 1.259, -1.78], [-1.259, 1.259, -1.78], [-1.259, 3.777, -1.78], [-1.259, 6.294, -1.78], [3.777, 3.777, -1.78], [1.259, 3.777, -1.78], [1.259, 6.294, -1.78], [-3.777, 5.036, -0.89], [1.259, 2.518, -0.89], [-1.259, 2.518, -0.89], [-1.259, 5.036, -0.89], [-1.259, 7.553, -0.89], [3.777, 5.036, -0.89], [1.259, 5.036, -0.89], [1.259, 7.553, -0.89], [-2.518, 2.518, 0.0], [-2.518, 5.036, 0.0], [0.0, 0.0, 0.0], [0.0, 2.518, 0.0], [0.0, 5.036, 0.0], [0.0, 7.553, 0.0], [2.518, 2.518, 0.0], [2.518, 5.036, 0.0], [-2.518, 3.777, 0.89], [-2.518, 6.294, 0.89], [0.0, 1.259, 0.89], [0.0, 3.777, 0.89], [0.0, 6.294, 0.89], [0.0, 8.812, 0.89], [2.518, 3.777, 0.89], [2.518, 6.294, 0.89], [-1.259, 1.259, 1.78], [-1.259, 3.777, 1.78], [-3.777, 3.777, 1.78], [1.259, 1.259, 1.78], [1.259, 3.777, 1.78], [1.259, 6.294, 1.78], [-1.259, 6.294, 1.78], [3.777, 3.777, 1.78], [-1.259, 2.518, 2.67], [-1.259, 5.036, 2.67], [-3.777, 5.036, 2.67], [1.259, 2.518, 2.67], [1.259, 5.036, 2.67], [1.259, 7.553, 2.67], [-1.259, 7.553, 2.67], [3.777, 5.036, 2.67], [0.0, 0.0, 3.561], [0.0, 2.518, 3.561], [-2.518, 2.518, 3.561], [-2.518, 5.036, 3.561], [2.518, 2.518, 3.561], [2.518, 5.036, 3.561], [0.0, 5.036, 3.561], [0.0, 7.553, 3.561], [0.0, 1.257, 4.451], [0.001, 6.297, 4.449], [-0.0, 3.776, 4.45], [-2.517, 3.778, 4.45], [2.516, 3.776, 4.452], [2.519, 6.291, 4.449], [-2.519, 6.296, 4.451], [0.001, 8.813, 4.452], [1.26, 6.293, 5.34], [3.777, 6.286, 5.339], [3.776, 3.775, 5.343], [-1.259, 6.303, 5.336], [1.257, 3.774, 5.344], [-1.258, 3.779, 5.338], [1.258, 1.261, 5.344], [1.261, 8.815, 5.342], [-1.258, 2.505, 6.218], [-1.258, 5.052, 6.219], [1.256, 2.514, 6.239], [-3.774, 5.042, 6.236], [1.26, 7.556, 6.228], [3.779, 5.025, 6.237], [1.261, 5.032, 6.232], [-1.26, 7.561, 6.239], [-2.511, 2.51, 7.1], [-0.006, 5.044, 7.102], [-0.013, 2.497, 7.117], [-2.506, 5.055, 7.116], [2.523, 5.025, 7.13], [-0.001, 7.566, 7.128], [2.516, 2.528, 7.138], [-5.034, 5.026, 7.138], [-2.497, 3.782, 7.963], [-0.019, 3.771, 7.963], [2.514, 6.28, 8.003], [0.004, 6.312, 8.002], [-2.511, 6.333, 8.038], [-0.006, 1.219, 8.039], [2.506, 3.771, 8.05], [0.014, 8.818, 8.049], [-1.258, 3.777, 8.847], [-3.699, 3.782, 8.87], [1.183, 3.771, 8.87], [1.259, 6.294, 8.887], [3.742, 6.255, 8.919], [-1.224, 6.334, 8.917], [-3.776, 6.294, 8.941], [3.778, 3.776, 8.996], [-1.246, 5.064, 9.747], [-1.272, 2.49, 9.747], [1.108, 2.544, 9.758], [1.394, 7.56, 9.765], [-3.626, 5.009, 9.758], [1.124, 5.028, 9.764], [-1.039, 7.582, 9.908], [3.557, 5.006, 9.908], [-2.449, 5.017, 10.565], [-0.069, 2.536, 10.564], [2.227, 4.881, 10.606], [0.291, 7.708, 10.606], [2.613, 7.489, 10.629], [-0.095, 5.096, 10.63], [4.267, 5.145, 11.118], [-1.748, 7.443, 11.12], [1.616, 2.965, 11.855], [-4.134, 4.585, 11.855], [-1.26, 3.773, 11.959], [-0.337, 6.662, 12.33], [2.858, 5.921, 12.333], [0.837, 4.753, 13.989], [1.679, 7.823, 13.991], [-0.193, 1.803, 14.009], [-2.305, 5.722, 14.014], [-1.25, 8.809, 14.053], [-0.255, 6.771, 15.75], [-1.253, 3.763, 15.675], [2.783, 5.799, 15.739], [1.79, 2.75, 15.69], [-4.297, 4.784, 15.708], [-1.26, 8.805, 17.816], [-2.266, 5.775, 17.789], [1.779, 7.807, 17.772], [0.758, 4.756, 17.774], [-0.24, 1.765, 17.79], [2.77, 5.785, 19.558], [1.762, 2.768, 19.635], [-4.264, 4.776, 19.57], [-0.234, 6.79, 19.512], [-1.262, 3.762, 19.602], [-1.236, 8.794, 21.339], [-2.248, 5.773, 21.36], [1.76, 7.793, 21.396], [0.756, 4.802, 21.363], [-0.255, 1.747, 21.363], [2.792, 5.777, 23.434], [1.762, 2.76, 23.373], [-4.275, 4.761, 23.452], [-0.257, 6.777, 23.483], [-1.246, 3.794, 23.437]]}}], "run_times": ["structure search with the learned potential PET-MAD, 2 runs (229 to 234 atoms): 1,000 to 2,142 s each on 16 vCPUs (AMD EPYC, Intel Xeon).", "r²SCAN relaxation in our DFT code, 2 runs (229 to 234 atoms): 423 to 1,265 s each on 16 vCPUs (AMD EPYC, Intel Xeon).", "r²SCAN single point in our DFT code, 2 runs (229 to 234 atoms): 1,275 to 1,617 s each on 16 vCPUs (AMD EPYC, Intel Xeon)."]}